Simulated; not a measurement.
{"formula": "CaCu2SiS4", "space_group": "I-42m", "property": "Pockels effect", "method": {"name": "r²SCAN perturbation theory for χ⁽²⁾, the Raman tensors, the Born charges and the vibrations at Γ, in a clamped cell at 0 K and at low optical frequency", "program": "The DFT code, with our own scripts for combining those by Veithen, Gonze and Ghosez's formula", "known_error": "In our tests on ten bulk crystals with gaps over 1.5 eV in r²SCAN, a main entry was typically 16% from the measured one and 0.6 to 1.3 times it, but three or four times off against films of AlN and GaN, and other entries were rougher."}, "notes": ["r is in Voigt's notation, with x, y and z along a, b and c. Symmetry gives the entries that aren't listed, and all change sign in the inverted crystal.", "Each largest value is over all polarisations of the light and directions of the field. The field's sense, which isn't given, is the one that makes r positive, and its parts' signs follow that.", "A field E changes the refractive index n by −n³rE/2.", "Copper's filled 3d levels lie too high in r²SCAN, which often makes the gap far too narrow, so the electrons' response may be several times too large.", "The remaining notes are on the crystal's structure and ground state.", "r²SCAN puts Cu's and Ag's filled d levels too high, so such a compound's gap is typically 0.6 to 1.1 eV too narrow, and can close."], "values": {"largest_r_pm_per_V": 1.94, "largest_n3r_pm_per_V": 29.1, "largest_n3r_over_the_permittivity_along_the_field_pm_per_V": 3.13, "of_the_largest_r": {"light_polarised": "at θ = 47° from z and φ = 45° from x", "field": "at θ = 75° from z and φ = 45° from x", "electrons_part_pm_per_V": 0.62, "ions_part_pm_per_V": 1.32, "clamped_permittivity_along_the_field": 9.32, "vibrations_that_give_most": [{"frequency_cm-1": 246, "part_pm_per_V": 0.67, "kinetic_energy": "54% on S and 44% on Ca"}, {"frequency_cm-1": 285, "part_pm_per_V": 0.46, "kinetic_energy": "73% on S and 14% on Si"}, {"frequency_cm-1": 196, "part_pm_per_V": 0.25, "kinetic_energy": "48% on S, 29% on Cu and 14% on Si"}]}, "r_pm_per_V": {"r41": 1.88, "r63": 0.93}, "electrons_parts_pm_per_V": {"r41": 0.57, "r63": 0.53}, "ions_parts_pm_per_V": {"r41": 1.31, "r63": 0.4}, "refractive_indices_for_light_polarised": {"across c": 2.51, "along c": 2.415}}, "structure": {"cell": {"a": 5.876, "c": 9.074}, "sites": [["Ca", "2a", 0, 0, 0], ["Cu", "4d", 0, 0.5, 0.25], ["Si", "2b", 0, 0, 0.5], ["S", "8i", 0.2064, 0.2064, 0.3614]], "relaxed_in": "r²SCAN", "starting_structure": "a calculated one from the Alexandria database"}, "ground_state": {"method": "r²SCAN", "program": "dft", "energy_above_hull_meV_per_atom": 42, "magnetic_order": "none"}, "notes_on_the_results": {"notes": ["The electrons' response keeps r²SCAN's own gap, which is about 2.1 eV on its k-mesh, though a mesh can miss the band edges. The cell is clamped, as above its acoustic resonances, so the part that a piezoelectric strain adds is left out.", "The product n³r is largest for about the same light and field as r.", "The ratio of n³r to the clamped permittivity along the field is largest for about the same light and field as r."]}, "run_times": {"this_property": ["r²SCAN DFPT Raman tensors and χ⁽²⁾ with their ground state (8 atoms, 4×4×4 k-mesh, further k-points of its own for the field's response): 1.8 min on 16 vCPUs (Intel Xeon).", "r²SCAN DFPT Γ-point phonons, permittivity and Born charges with their ground state (8 atoms, 5×5×5 k-mesh, further k-points of its own for the field's response): 14 s on 16 vCPUs (AMD EPYC).", "Together these used 32 vCPU-minutes."]}}